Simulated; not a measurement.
{"title": "B₂H₆(g) → BH₃* + BH₃(g), at two bonded surface atoms (bare Ge and bare Ge) on otherwise H-covered Ge(110)", "sort": "dissociative adsorption", "process": "epitaxy on Ge from the vapour, or its doping, pretreatment or contamination", "equation": "B₂H₆(g) → BH₃* + BH₃(g)", "surface": "H-covered Ge(110): unreconstructed. Each dangling bond bears H, except at the reacting site. The site is two bonded surface atoms (Ge and Ge), which are bare. What it costs to uncover a site isn't counted. In the equation, * marks a group on the surface.", "molecules": ["diborane"], "series": [{"series": "dissociative adsorption, as the crystal changes (reaction: B₂H₆(g) → BH₃* + BH₃(g); face: (110); cover of the other sites: H; site: two bonded surface atoms)", "what_changes": "the crystal", "here": "Ge, at two bonded surface atoms (bare Ge and bare Ge)"}, {"series": "dissociative adsorption, as the reaction changes (crystal: Ge; face: (110); cover of the other sites: H; at two bonded surface atoms (bare Ge and bare Ge))", "what_changes": "the reaction", "here": "B₂H₆(g) → BH₃* + BH₃(g)"}, {"series": "dissociative adsorption, as the face changes (reaction: B₂H₆(g) → BH₃* + BH₃(g); crystal: Ge; cover of the other sites: H)", "what_changes": "the face", "here": "(110), at two bonded surface atoms (bare Ge and bare Ge)"}], "method": {"slab": "The slab has 5 atomic layers, and was built at the bulk's r²SCAN+rVV10 lattice constants. Its lowest layer is held, as is the underside's ending of H. The top's reconstruction and cover were chosen, and weren't tested against others. For this record DFT relaxed all but the 24 held atoms of the slab's 82 (Ge₆₀H₂₂), in a periodic cell of 12.00 by 11.31 Å at 90° (1.36 nm²) that is 27.5 Å high.", "dft": "Plane-wave PAW DFT in our DFT code, with a cutoff of 510 eV (around which the plane waves fade out), a 2×2 mesh of k-points shifted from Γ by 0.5 and 0.5 of a step, Gaussian smearing of 0.02 eV and a dipole correction. Each gas is one molecule in a box, at the same cutoff. Structures were converged on r²SCAN+rVV10's own forces, to 0.03 eV/Å unless a doubt says otherwise, by our optimiser, in which a learned potential only chooses the next point. Each energy is then a single point with a search for lower electronic states, magnetic ones included. The values in HSE06-D3(BJ), rev-vdW-DF2 and RPBE are such single points on r²SCAN+rVV10's structures, and not those methods' own minima or saddles. RPBE has no dispersion term, so can put a state that dispersion binds, as it does a large adsorbed molecule, far too high.", "search": "Paths were searched with the potential PET-MAD (PET-MAD-S 1.6, learned from r²SCAN without spin), with D3(BJ) added. From 2 choices of reacting atoms it relaxed 138 poses with the bonds half made, tried to climb from 28 of them to saddles, and drove the bonds from 10 other starts, and found 24 paths, repeats included. 3 of the lowest paths were then tried in DFT. The record gives one that runs downhill from the gas if there is one, and otherwise the lowest, preferring those without side reactions. Each saddle has a negative curvature in DFT, and was followed down on both sides. A lower path, or another reaction altogether, may exist. Any barrier between the gas and the path's start wasn't searched for in DFT.", "zero_point_terms": "They are harmonic, from the vibrations of 13 atoms at and around the reacting bonds, with all the others held. Each is for r²SCAN+rVV10's own states, and needn't suit a method whose value is between others.", "warnings": "The optimiser's points go through the program's interface for dynamics, which can warn of a trajectory's energy whenever the search jumps to an unrelated structure. A real change of electronic state at a given structure shows against its single point, and is then listed as a doubt."}, "known_errors": ["This sort of step missed our check against measurements. Against 3 measured activation energies of hydrides' and HCl's sticking on Si(001) and Ge(001), with zero-point terms added and the lowest of our mechanisms for each, r²SCAN+rVV10 was off by 0.33 eV on average (98% of their mean size), and too low in each. On the same structures the error was 0.26 eV (77%) in HSE06-D3(BJ), 0.21 eV (62%) in rev-vdW-DF2, 0.19 eV (57%) in RPBE. An apparent activation energy of sticking is only a rough measure of the saddle's energy from the gas.", "In 94 random steps of this kind, a second search with two to four times the tries found a path more than 0.1 eV lower, or one with no barrier, in 6, where barriers averaged 1.0 eV. Six slower ones hadn't ended, and neither search can find a mechanism that wasn't among its routes.", "On our structures, mostly of non-metals, VASP's single points repeated 133 of r²SCAN+rVV10's barriers to 0.008 eV on average (1% of their mean size), and 159 reaction energies to 0.012 eV (1%). A finer k-mesh moved such values by under 0.01 eV on average (under 1%), and by 0.17 eV at most.", "Energies are electronic ones, extrapolated to no smearing, with no zero-point, thermal or entropy terms and no spin–orbit coupling. They hold for this slab and coverage, and the slab's size wasn't varied for this case."], "reacting_bonds": {"site_and_mechanism": "one BH₃ stays on a surface Ge atom", "bonds_to_form": ["B83–Ge8"], "bonds_to_break": ["B83–B84", "B83–H85", "B84–H86"]}, "outcome": "One saddle was found on the path. After that the atoms had to be dragged into the product's bonding, and fell out of it when they were let go, so the path's end is no minimum. The path's end lies 0.71 eV above the saddle, so the whole step needs more than its barrier. The path's largest rise is from the adsorbed complex to the products apart.", "values": [{"quantity": "barrier, for a part of the step", "definition": "The energy of the saddle less that of the adsorbed complex. The path itself starts 0.08 eV above the latter, and no barrier between those two was calculated.", "eV": {"r²SCAN+rVV10": 0.45, "HSE06-D3(BJ)": 0.51, "rev-vdW-DF2": 0.47, "RPBE": 0.47}, "agreement": "The slab's 3 methods with dispersion span 0.06 eV, or 13% of r²SCAN+rVV10's value.", "zero_point_term_to_add_eV": {"r²SCAN+rVV10": -0.07}}, {"quantity": "saddle's energy from the gas, for a part of the step", "definition": "The energy of the saddle less that of the reactants apart. It's negative where the saddle lies below the gas's level.", "eV": {"r²SCAN+rVV10": 0.16, "HSE06-D3(BJ)": 0.13, "rev-vdW-DF2": 0.22, "RPBE": 0.66}, "agreement": "The slab's 3 methods with dispersion agree on the sign, and span 0.09 eV, or 56% of r²SCAN+rVV10's value. RPBE, without dispersion, has the same sign as r²SCAN+rVV10.", "zero_point_term_to_add_eV": {"r²SCAN+rVV10": -0.04}}, {"quantity": "largest rise", "definition": "Each method's own largest rise from one state to a later one, between the reactants and the products, among the states that it calculated. In r²SCAN+rVV10 it's from the adsorbed complex to the products apart.", "eV": {"r²SCAN+rVV10": 1.33, "HSE06-D3(BJ)": 1.43, "rev-vdW-DF2": 1.32, "RPBE": 1.25}, "agreement": "The slab's 3 methods with dispersion span 0.11 eV, or 8% of r²SCAN+rVV10's value.", "zero_point_term_to_add_eV": {"r²SCAN+rVV10": -0.23}}, {"quantity": "adsorption energy", "definition": "The energy of the adsorbed complex less that of the reactants apart. It's negative where the gas binds, before it reacts. Only places near the reacting sites were searched.", "eV": {"r²SCAN+rVV10": -0.29, "HSE06-D3(BJ)": -0.39, "rev-vdW-DF2": -0.25, "RPBE": 0.19}, "agreement": "The slab's 3 methods with dispersion agree on the sign, and span 0.14 eV, or 48% of r²SCAN+rVV10's value. RPBE, without dispersion, has the opposite sign to r²SCAN+rVV10.", "zero_point_term_to_add_eV": {"r²SCAN+rVV10": 0.03}}, {"quantity": "reaction energy", "definition": "The energy of the products apart less that of the reactants apart. It's negative where the step releases energy. The surface after was relaxed from this path's end, and may not be in its lowest form.", "eV": {"r²SCAN+rVV10": 1.04, "HSE06-D3(BJ)": 1.04, "rev-vdW-DF2": 1.07, "RPBE": 1.25}, "agreement": "The slab's 3 methods with dispersion agree on the sign, and span 0.03 eV, or 3% of r²SCAN+rVV10's value. RPBE, without dispersion, has the same sign as r²SCAN+rVV10.", "zero_point_term_to_add_eV": {"r²SCAN+rVV10": -0.2}}, {"quantity": "reaction energy to the lowest product found", "definition": "The same equation's energy, to the lowest product of a separate search over sites and conformers, which was built by rule and relaxed by DFT. No path to that product was calculated. This case's series take this value. Its route or site, before it relaxed: one BH₃ stays on a surface Ge atom. In it Ge8 is bonded to B83, Ge5, Ge20 and Ge4; B83 is bonded to H87, H88, H86, Ge8 and Ge4; H86 is bonded to B83 and Ge4. It's the lower of the two in r²SCAN+rVV10, but in rev-vdW-DF2 and RPBE the product of the plain reaction energy lies lower.", "eV": {"r²SCAN+rVV10": 0.95, "HSE06-D3(BJ)": 0.98, "rev-vdW-DF2": 1.17, "RPBE": 1.4}, "agreement": "The slab's 3 methods with dispersion agree on the sign, and span 0.22 eV, or 23% of r²SCAN+rVV10's value. RPBE, without dispersion, has the same sign as r²SCAN+rVV10."}], "notes": ["Where two minima follow each other on the path, the saddle between them wasn't located. They can differ in conformation or in bonding.", "No rate is given, since the barrier or the vibrations that were calculated don't support one."], "states": {"about": "All of these are r²SCAN+rVV10's, unless a key names another method. An atom's number is its place in the cell, and a bonded neighbour is any atom within about 1.3 times the sum of the covalent radii, which at a saddle can be a mere contact. Energies count from the surface before the step, with any arriving gas far away. An imaginary wavenumber is from DFT's curvature along a direction that the optimiser's model gave, so its size is a lower limit. Stiff vibrations are the harmonic ones above 1300 cm⁻¹, of the atoms around the reacting bonds alone. Bader's charges are left out where their basins were doubtful, and on a slab with covalent bonds between like atoms, where their signs can mislead. Löwdin's are on another scale, and are too positive by the electrons that their orbitals miss, as their mean shows. A slab's gap and edges are those of the whole thin slab at its k-points, surface states and underside included, so they aren't the material's own. Those points omit Γ, so they can overstate even the slab's gap, and serve only to compare states. Where a molecule has no bound empty level, its LUMO is a state of its box. The dipole is the whole cell's, and is positive where its positive end is on top.", "in_order": [{"state": "the surface before the step", "is": "a minimum", "stiff_vibrations_per_cm": [2015], "bonded_neighbours_Å": {"Ge8": "Ge4 2.43, Ge5 2.50, Ge20 2.57"}, "loewdin_charges_e": {"Ge8": -0.08, "mean of all atoms": 0.03}, "gap_eV": {"r²SCAN+rVV10": 0.98, "HSE06-D3(BJ)": 1.33}, "band_edges_from_the_vacuum_eV": {"r²SCAN+rVV10": {"highest_filled": -5.0, "lowest_empty": -4.02}, "HSE06-D3(BJ)": {"highest_filled": -5.14, "lowest_empty": -3.81}}, "dipole_e_Å": -0.06}, {"state": "the arriving gas", "is": "a molecule of B₂H₆", "lengths_Å": {"B83–B84": 1.75, "B83–H85": 1.31, "B84–H86": 1.31}, "stiff_vibrations_per_cm": [1711, 1884, 2027, 2189, 2600, 2614, 2691, 2706], "bonded_neighbours_Å": {"B83": "H87 1.19, H88 1.19, H86 1.31, H85 1.31, B84 1.75", "B84": "H90 1.19, H89 1.19, H85 1.31, H86 1.31, B83 1.75", "H85": "B84 1.31, B83 1.31", "H86": "B83 1.31, B84 1.31"}, "loewdin_charges_e": {"B83": -0.15, "B84": -0.15, "H85": 0.21, "H86": 0.21, "mean of all atoms": 0.05}, "homo_lumo_gap_eV": {"r²SCAN+rVV10": 6.54, "HSE06-D3(BJ)": 7.48}}, {"state": "the adsorbed complex", "is": "a minimum off the path, the lowest that was found with the gas whole, which may lie at another site", "energy_eV": -0.29, "lengths_Å": {"B83–B84": 1.74, "B83–H85": 1.31, "B84–H86": 1.32, "H88–Ge4": 2.23, "B83–Ge4": 3.02}, "bonded_neighbours_Å": {"Ge4": "Ge16 2.44, Ge7 2.44, Ge8 2.45", "B83": "H87 1.19, H88 1.21, H86 1.31, H85 1.31, B84 1.74", "B84": "H89 1.19, H90 1.19, H85 1.32, H86 1.32, B83 1.74", "H85": "B83 1.31, B84 1.32", "H86": "B83 1.31, B84 1.32", "H88": "B83 1.21"}, "loewdin_charges_e": {"Ge4": 0.22, "B83": -0.16, "B84": -0.15, "H85": 0.23, "H86": 0.22, "H88": 0.05, "mean of all atoms": 0.03}, "gap_eV": {"r²SCAN+rVV10": 1.22, "HSE06-D3(BJ)": 1.58}, "dipole_e_Å": 0.09}, {"state": "the path's start", "is": "a minimum", "energy_eV": -0.21, "lengths_Å": {"B83–Ge8": 3.6, "B83–B84": 1.75, "B83–H85": 1.32, "B84–H86": 1.31}}, {"state": "the saddle", "is": "a saddle", "energy_eV": 0.16, "lengths_Å": {"B83–Ge8": 2.32, "B83–B84": 1.94, "B83–H85": 1.85, "B84–H86": 1.33}, "angles_deg": {"B84–B83–Ge8": 129, "H85–B83–Ge8": 166}, "imaginary_wavenumber_per_cm": 287, "stiff_vibrations_per_cm": [1834, 2020, 2039, 2450, 2523, 2550, 2579, 2644], "bonded_neighbours_Å": {"Ge8": "B83 2.32, Ge4 2.42, Ge5 2.47, Ge20 2.55", "B83": "H88 1.19, H87 1.19, H86 1.29, B84 1.94, Ge8 2.32", "B84": "H89 1.20, H90 1.20, H85 1.21, H86 1.33, B83 1.94", "H85": "B84 1.21", "H86": "B83 1.29, B84 1.33"}, "loewdin_charges_e": {"Ge8": 0.11, "B83": -0.28, "B84": -0.38, "H85": 0.13, "H86": 0.17, "mean of all atoms": 0.03}, "gap_eV": {"r²SCAN+rVV10": 0.89, "HSE06-D3(BJ)": 1.24}, "dipole_e_Å": -0.62}, {"state": "intermediate 1", "is": "a minimum", "energy_eV": 0.12, "lengths_Å": {"B83–Ge8": 2.14, "B83–B84": 2.13, "B83–H85": 2.28, "B84–H86": 1.36}}, {"state": "the path's end", "is": "no minimum, but the point to which the atoms were dragged", "energy_eV": 0.87, "lengths_Å": {"B83–Ge8": 2.11, "B83–B84": 3.37, "B83–H85": 3.5, "B84–H86": 2.78}}, {"state": "the surface after the step", "is": "a minimum", "lengths_Å": {"B83–Ge8": 2.09}, "stiff_vibrations_per_cm": [2042, 2435, 2503, 2531], "bonded_neighbours_Å": {"Ge8": "B83 2.09, Ge4 2.42, Ge5 2.46, Ge20 2.54", "B83": "H86 1.20, H88 1.21, H87 1.21, Ge8 2.09", "H86": "B83 1.20"}, "loewdin_charges_e": {"Ge8": 0.25, "B83": -0.57, "H86": 0.03, "mean of all atoms": 0.03}, "gap_eV": {"r²SCAN+rVV10": 0.92, "HSE06-D3(BJ)": 1.27}, "band_edges_from_the_vacuum_eV": {"r²SCAN+rVV10": {"highest_filled": -5.6, "lowest_empty": -4.68}, "HSE06-D3(BJ)": {"highest_filled": -5.77, "lowest_empty": -4.5}}, "dipole_e_Å": -0.49}, {"state": "the leaving gas", "is": "a molecule of BH₃", "stiff_vibrations_per_cm": [2560, 2690, 2691], "bonded_neighbours_Å": {"B84": "H85 1.19, H89 1.19, H90 1.19", "H85": "B84 1.19"}, "loewdin_charges_e": {"B84": 0.02, "H85": 0.06, "mean of all atoms": 0.05}, "homo_lumo_gap_eV": {"r²SCAN+rVV10": 6.27, "HSE06-D3(BJ)": 7.17}}]}, "structures": {"about": "Positions in Å of the reacting groups and the atoms that hold them, with the vacuum along +z. The slab is periodic in its plane, so two bonded atoms may be printed a cell apart. The minima and saddles are r²SCAN+rVV10's.", "the path's start": "Ge4 2.23 4.62 14.85; Ge5 5.95 4.32 15.20; Ge8 4.10 5.94 15.64; Ge20 3.94 7.00 13.31; B83 3.49 7.50 18.83; B84 4.30 9.05 18.85; H85 3.57 8.44 19.75; H86 4.22 8.12 17.93; H87 4.08 6.54 19.22; H88 2.37 7.43 18.44; H89 5.42 9.11 19.24; H90 3.73 10.02 18.47", "the saddle": "Ge4 2.15 4.57 14.86; Ge5 5.97 4.30 15.21; Ge8 4.08 5.85 15.54; Ge20 3.96 7.03 13.29; B83 3.63 6.74 17.64; B84 4.35 8.35 18.45; H85 3.60 7.75 19.19; H86 4.40 7.71 17.28; H87 4.11 5.80 18.19; H88 2.46 6.86 17.47; H89 5.50 8.30 18.79; H90 3.91 9.40 18.08", "the surface after the step": "Ge4 2.13 4.54 14.86; Ge5 5.98 4.29 15.21; Ge8 4.07 5.81 15.53; Ge20 3.96 7.02 13.30; B83 3.78 6.81 17.35; H86 4.40 7.83 17.28; H87 4.23 5.97 18.10; H88 2.58 6.94 17.40"}, "run_times": ["relaxations with the learned potential PET-MAD and D3(BJ) (82 atoms): 18 s on 8 vCPUs (Intel Xeon).", "search for the step's paths with the learned potential PET-MAD and D3(BJ) (90 atoms): 3,217 s on 16 vCPUs (AMD EPYC).", "r²SCAN+rVV10 relaxation in our DFT code, with the learned potential PET-MAD choosing the steps, 10 runs (82 to 90 atoms): 91 to 237 s each on 16 vCPUs (AMD EPYC).", "r²SCAN+rVV10 single point in our DFT code, with a search for lower electronic states, 14 runs (82 to 90 atoms): 146 to 311 s each on 16 vCPUs (AMD EPYC).", "r²SCAN+rVV10 relaxation of a molecule in our DFT code, with the learned potential PET-MAD choosing the steps, 2 runs (4 to 8 atoms): 18 to 24 s each on 8 vCPUs (AMD EPYC, Intel Xeon).", "r²SCAN+rVV10 single point of a molecule in our DFT code, with a search for lower electronic states, 2 runs (4 to 8 atoms): 19 to 28 s each on 8 vCPUs (AMD EPYC).", "r²SCAN+rVV10 search for saddles and their ends in our DFT code, with the learned potential PET-MAD choosing the steps (90 atoms): 4,402 s on 16 vCPUs (AMD EPYC).", "search for the lowest product with the learned potential PET-MAD and D3(BJ) (90 atoms): 275 s on 16 vCPUs (AMD EPYC).", "rev-vdW-DF2 single point in our DFT code, with a search for lower electronic states, 2 runs (82 to 86 atoms): 116 to 182 s each on 16 vCPUs (AMD EPYC).", "RPBE single point in our DFT code, with a search for lower electronic states, 2 runs (82 to 86 atoms): 93 to 160 s each on 16 vCPUs (AMD EPYC, Intel Xeon).", "HSE06-D3(BJ) single point in our DFT code, with a search for lower electronic states, 2 runs (82 to 86 atoms): 23 to 26 s each on one H200.", "ωB97M-V single point in our DFT code, with a search for lower electronic states (86 atoms): 64 s on one H200.", "rev-vdW-DF2 single point of a molecule in our DFT code, with a search for lower electronic states, 2 runs (4 to 8 atoms): 9 to 18 s each on 8 vCPUs (AMD EPYC).", "RPBE single point of a molecule in our DFT code, with a search for lower electronic states, 2 runs (4 to 8 atoms): 6 to 12 s each on 8 vCPUs (AMD EPYC).", "HSE06-D3(BJ) single point of a molecule in our DFT code, with a search for lower electronic states, 2 runs (4 to 8 atoms): 13 to 16 s each on 8 vCPUs (AMD EPYC).", "rev-vdW-DF2 single points on 3 structures in our DFT code, with a search for lower electronic states (90 atoms): 356 s on 16 vCPUs (AMD EPYC).", "RPBE single points on 3 structures in our DFT code, with a search for lower electronic states (90 atoms): 466 s on 16 vCPUs (AMD EPYC).", "HSE06-D3(BJ) single points on 3 structures in our DFT code, with a search for lower electronic states (90 atoms): 68 s on one H200.", "r²SCAN+rVV10 force constants by finite differences in our DFT code, 4 runs (82 to 90 atoms): 685 to 2,029 s each on 16 vCPUs (AMD EPYC).", "r²SCAN+rVV10 force constants by finite differences in our DFT code, 2 runs (4 to 8 atoms): 76 to 83 s each on 8 vCPUs (AMD EPYC)."]}